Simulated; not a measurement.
{"formula": "C14H11LiO4", "space_group": "P-1", "property": "spin–orbit splittings at the band edges", "method": {"name": "r²SCAN with spin–orbit coupling", "program": "dft", "known_error": "In our tests on 11 semiconductors with no atom heavier than tellurium, r²SCAN's split-off energies were typically 5% under the measured ones (in Carrier and Wei, arXiv:cond-mat/0403409), while its gaps are usually too narrow, and its spin splittings have had only one test against measurement (Sakano et al., arXiv:1205.3005)."}, "notes": ["The bands, and so the gap, were made self-consistent with spin–orbit coupling, with no atom moved.", "The crystal has an inversion, which with time reversal keeps every level twofold, so no band's spins are split.", "Coordinates of k are in the reciprocal axes of the conventional cell.", "The remaining notes are on the crystal's structure and ground state.", "The gap in r²SCAN+rVV10 is typically 20 to 30% too narrow, by our tests."], "structure": {"cell": {"a": 5.359, "b": 8.265, "c": 13.14, "alpha": 95.68, "beta": 94.6, "gamma": 95.04}, "sites": [["Li", "2i", 0.2034, 0.0586, 0.0614], ["H", "2i", 0.0467, 0.1635, 0.6307], ["H", "2i", 0.0278, 0.444, 0.9216], ["H", "2i", 0.079, 0.2206, 0.2246], ["H", "2i", 0.1387, 0.3697, 0.3989], ["H", "2i", 0.1622, 0.7743, 0.2094], ["H", "2i", 0.185, 0.6673, 0.4798], ["H", "2i", 0.3712, -0.0054, 0.2929], ["H", "2i", 0.3631, 0.4583, 0.2624], ["H", "2i", 0.4161, 0.7665, 0.0404], ["H", "2i", 0.444, 0.3235, 0.6035], ["H", "2i", 0.4291, 0.1423, 0.4672], ["C", "2i", 0.0118, 0.2948, 0.7778], ["C", "2i", 0.0292, 0.7131, 0.6241], ["C", "2i", 0.0615, 0.7977, 0.7218], ["C", "2i", 0.1288, 0.2608, 0.6884], ["C", "2i", 0.1194, 0.4173, 0.8523], ["C", "2i", 0.2119, 0.7338, 0.5559], ["C", "2i", 0.278, 0.9035, 0.7519], ["C", "2i", 0.3164, 0.9948, 0.857], ["C", "2i", 0.3533, 0.3498, 0.6732], ["C", "2i", 0.3451, 0.5057, 0.8374], ["C", "2i", 0.4277, 0.8398, 0.5855], ["C", "2i", 0.4618, 0.4717, 0.7476], ["C", "2i", 0.461, 0.9234, 0.6832], ["C", "2i", 0.4616, 0.6394, 0.9138], ["O", "2i", 0.1379, 0.9928, 0.9135], ["O", "2i", 0.3388, 0.6643, 0.9958], ["O", "2i", 0.344, 0.2774, 0.0992], ["O", "2i", 0.4673, 0.931, 0.115]], "relaxed_in": "r²SCAN+rVV10", "starting_structure": "a measured one from the Crystallography Open Database"}, "values": {"r²SCAN_gap_without_the_coupling_eV": 3.7, "r²SCAN_gap_with_the_coupling_eV": 3.7, "valence_top_at": "near k = (−0.5, 0.29, 0.31)", "conduction_bottom_at": "zone-boundary point k = (0.5, 0, 0)", "valence_spin_splitting_meV": 0, "valence_spin_splitting_coefficient_α_eV_Å": 0, "conduction_spin_splitting_meV": 0, "conduction_spin_splitting_coefficient_α_eV_Å": 0}, "ground_state": {"method": "r²SCAN+rVV10", "program": "dft", "energy_above_hull_meV_per_atom": 153, "magnetic_order": "none"}, "notes_on_the_results": {"notes": ["Without the coupling, neither edge is a threefold level that lies clear of the other bands, so no split-off energy is given.", "The remaining notes are on the crystal's structure and ground state.", "Its volume ends 5% smaller than in the measured structure from which it began. The calculation leaves out thermal and zero-point expansion."]}, "run_times": {"this_property": ["r²SCAN single point, 2 runs (60 atoms): 10 s (18 k-points) and 20 s (80 k-points) on 16 vCPUs (AMD EPYC).", "r²SCAN single point with band energies, 3 runs (60 atoms, 18 k-points): from 10 s (bands at 15 k-points) to 23 s (bands at 88 k-points) on 16 vCPUs (AMD EPYC), summing to 52 s.", "r²SCAN+SOC single point with band energies (60 atoms, 18 k-points, with a search for the band edges over many further k-points): 31 s on 16 vCPUs (AMD EPYC).", "Together these used 30 vCPU-minutes."]}}